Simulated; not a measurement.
{"formula": "Ag2GeF6", "space_group": "P2_1/c", "property": "lattice thermal conductivity", "of": {"temperature_K": 600}, "method": {"name": "the phonons' Boltzmann equation with three-phonon, four-phonon and isotope scattering, and wave-like tunnelling between branches, on forces from r²SCAN", "program": "The DFT code, phono3py 4.13 and FourPhonon 1.3, with our own scripts for the force constants", "known_error": "In our tests near 300 K, some in PBEsol, crystals that were too anharmonic for this method or had imaginary modes came out at 0.3 to 4 times the measured value."}, "notes": ["The crystal is taken as perfectly ordered, and any mixing of its elements on one kind of site, as in a solid solution, would usually lower the conductivity, and greatly if their masses differ widely.", "Wavevectors q are in the reciprocal axes of the conventional cell.", "The remaining notes are on the crystal's structure and ground state.", "The crystal lies 6 meV per atom above another structure of this formula, one from Alexandria in space group P2_1/c too but with its atoms arranged differently.", "r²SCAN puts Cu's and Ag's filled d levels too high, so such a compound's gap is typically 1 to 2 eV too narrow, and can close."], "caution": "Some of these results are doubtful; see the notes after them.", "structure": {"cell": {"a": 5.76, "b": 5.705, "c": 9.539, "beta": 125.2}, "sites": [["Ag", "4e", 0.2754, 0.0441, 0.761], ["Ge", "2a", 0, 0, 0], ["F", "4e", 0.1223, 0.0342, 0.2206], ["F", "4e", 0.2257, 0.7463, 0.0575], ["F", "4e", 0.2872, 0.1852, 0.0399]], "relaxed_in": "r²SCAN", "starting_structure": "a calculated one from the Alexandria database"}, "values": {"conductivity_W_per_m_K": null}, "ground_state": {"method": "r²SCAN", "program": "dft", "energy_above_hull_meV_per_atom": 6, "magnetic_order": "none"}, "notes_on_the_results": {"notes": ["The conductivity isn't settled, since at 600 K the calculated widths of its phonons are on average 57.2% of their frequencies, counting none as over 100%, and we trust this perturbation theory only up to 8%. Without four-phonon scattering, whose calculated rates are unsure once they are so high, the mean width would be 23.2%. The fitted force constants give no imaginary phonon.", "The solution itself came to 0.86 W/(m K), as a mean over directions. That and the figures below may be far off, and count as no values. In our tests, crystals that were too anharmonic mostly came out at 0.4 to 0.9 times their measured conductivities, but CuI at 4 times. The force constants were fitted to the forces in 78 randomly displaced supercells, with Born charges found by perturbation theory with r²SCAN.", "By direction, the solution came to 0.87 W/(m K) along a, 0.86 along b and 0.87 along c.", "The heat capacity is 2.78 MJ/(m³ K). In displacements as large as classical thermal motion's, the cubic forces are 28% of the harmonic ones. The strongest bonds set that figure, which says little of a loosely held atom. Over all the modes, most of which carry little heat, the phonons' widths are on average 57.2% of their frequencies, and would be 23.2% without four-phonon scattering. Four-phonon collisions make 63% of the scattering of those that carry the heat.", "Half of the heat is carried by phonons below 26 cm⁻¹, and nine tenths below 365, in a spectrum that reaches 625 and whose widest gap runs from 486 to 573. Half is carried by free paths of over 0.17 nm, in modes that hold 2.3% of the heat capacity. Half is carried by phonons that are faster than 0.89 km/s, and half by those that live longer than 0.18 ps. These medians follow whichever modes still carry the heat, so more scattering can raise them.", "By frequency, in steps of 100 cm⁻¹ from zero, the shares of the heat are 69, 7, 2, 15, 2 and 2%, with 3% above 600. By branch, counted from the lowest at each wavevector, the first 6 carry 19, 25, 11, 3, 2 and 1%, and the other 48 together 39%.", "These are the 8 modes with the largest shares of the heat on this mesh of 405 wavevectors, each with its number of equivalent wavevectors, its frequency, speed and lifetime, and their joint share: branch 2 at q = (0, 1/9, 1/5), ×4, 10 cm⁻¹, 0.93 km/s, 2.9 ps, 2.4%; branch 2 at q = (1/9, 0, −1/5), ×2, 8 cm⁻¹, 1.1 km/s, 3.2 ps, 2.3%; branch 2 at q = (0, 1/9, 0), ×2, 8 cm⁻¹, 1.2 km/s, 3.0 ps, 2.0%; branch 2 at q = (0, 0, 1/5), ×2, 10 cm⁻¹, 1.2 km/s, 2.4 ps, 1.9%; branch 2 at q = (1/9, 1/9, −1/5), ×4, 11 cm⁻¹, 1.1 km/s, 1.4 ps, 1.6%; branch 2 at q = (1/9, 1/9, 0), ×4, 11 cm⁻¹, 1.1 km/s, 1.4 ps, 1.6%; branch 1 at q = (1/9, 0, 0), ×2, 7 cm⁻¹, 0.85 km/s, 3.2 ps, 1.4%; branch 3 at q = (0, 0, 1/5), ×2, 17 cm⁻¹, 1.9 km/s, 0.58 ps, 1.3%. The modes nearest Γ also stand for the longer waves that the mesh misses, so their shares, and those of the lowest frequencies, depend on the mesh. The four-phonon rates are sampled at random, so the lifetime and share of a mode that is scattered mostly that way can be far off.", "It would be 9% higher without four-phonon scattering, the same with one isotope of each element, and the same by relaxation times. Tunnelling between modes gives 97% of it, or 0.83 W/(m K), which is left out of the shares of the heat above. In grains of 100 nm, whose walls scatter every phonon, it is 0.86 W/(m K), or 100% as much. That includes 0.83 W/(m K) of tunnelling, which was calculated again with the walls' scattering added to the modes' widths. Of the heat in those grains, tunnelling aside, half is carried below 26 cm⁻¹ and nine tenths below 365, and the lowest three branches carry 54%. Tunnelling isn't calculated again for the mean values without four-phonon scattering and with one isotope of each element, but is held at 0.83 W/(m K).", "By the fitted force constants, the lowest optical mode at Γ is 29 cm⁻¹, with 58% of its kinetic energy on Ag, 24% on F and 18% on Ge; and the lowest mode of the waves that double the cell, at q = (1/2, 0, 0), is 18 cm⁻¹, moving the atoms mostly along c, with 55% of its kinetic energy on Ag, 26% on F and 18% on Ge. Under 40 cm⁻¹ the fit can be off by tens of cm⁻¹, and can hide a weak instability. A mode can be low because its atoms are heavy, so these shares needn't show which atom is held most loosely.", "At 600 K its phonons are strongly damped. Heat then also shifts their frequencies, which is left out, and can change the value by a third or more.", "A separate calculation of its harmonic spectrum, by frozen waves, found no imaginary mode at its own wavevectors."]}, "run_times": {"this_property": ["Drawing of randomly displaced supercells: 2 s on 4 vCPUs (AMD EPYC).", "r²SCAN single point, 72 runs: from 7 s (72 atoms, 6 k-points) to 23 s (90 atoms, 9 k-points) on 16 vCPUs, summing to 16 min.", "r²SCAN single point, 10 runs (54 atoms, 6 k-points): 21 to 27 s each on 4 vCPUs (AMD EPYC), summing to 3.9 min.", "r²SCAN DFPT permittivity and Born charges with their ground state (18 atoms, 60 k-points, further k-points of its own for the field's response): 47 s on 16 vCPUs (AMD EPYC).", "phono3py and FourPhonon, phonon Boltzmann transport with three-phonon scattering and randomly sampled four-phonon processes, after a fit of force constants to given forces (18 atoms, 405 three-phonon q-points): 4.1 min on 16 vCPUs (Intel Xeon).", "Together these used 5.8 vCPU-hours."]}}